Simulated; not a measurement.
{"formula": "Na2YPaTe4", "space_group": "P2/m", "property": "relaxed structure and formation energy", "method": {"name": "r²SCAN+rVV10", "program": "dft", "known_error": "On compounds of Pa to Cm in our tests, with or without rVV10, it missed over 50 measured formation enthalpies by 0.07 to 0.08 eV per atom and 147 volumes by 2.2% on average. Its competing phases and elements may have used any of our builds. Put on one zero, their energies agreed within 0.13 meV per atom in nine of ten, but about one magnetic run in fifty ended in another state."}, "notes": ["A learned potential took the relaxation's first steps, and DFT finished it. No distortion of lower symmetry was looked for, except any that an order of spins or orbitals brings, so the crystal may be unstable against one.", "The values with spin–orbit coupling rest on a further run, with no atom moved and the spins started along c. All the others leave it out. With Pa to Cm we haven't tested the coupling's effect on the formation energy against measurement, and it can differ much between functionals and between programs.", "The hull is built from a list of measured and predicted phases of these elements, in the same method. Most of those were relaxed by a learned potential and then loosely by DFT, which in a few left the potential's cell as it was.", "In our tests the cohesive energies of 22 transition metals missed by 0.4 eV per atom on average, and a compound carries its elements' errors in proportion.", "In our tests the cohesive energies of Th to Cm missed by up to 1 eV per atom.", "The states at the Fermi level are averaged over about 0.1 eV.", "A label such as Na1 counts that element's sites, in the structure's order.", "The formation energy is relative to bcc Na, hcp Y (ferromagnetic in r²SCAN+rVV10, unlike the real metal; the moments lower that metal by about 40 meV per Y atom), tetragonal Pa and trigonal Te.", "Our list of phases has no other structure of this formula, so none was compared.", "Few compounds of Pa have been made, so a missing competing phase is likelier than usual.", "A partly filled 5f shell has several states in r²SCAN, and a calculation can end in one that is up to 0.1 eV per atom above the lowest, with another gap and another ranking of the magnetic orders. In our tests, r²SCAN's volumes for metals with moments on uranium, plutonium or americium ran from 6% too small to 15% too large.", "Protactinium has no stable isotope, so this crystal is radioactive.", "r²SCAN+rVV10 can give a metal moments that are too large, or that the real one lacks, and can choose the wrong order."], "caution": "Some of these results are doubtful; see the notes after them.", "values": {"formation_energy_eV_per_atom": -1.306, "energy_above_hull_meV_per_atom": 23, "cohesive_energy_eV_per_atom": 4.24, "band_gap_eV": 0.0, "states_at_fermi_level_per_eV_per_atom": 0.25, "unenhanced_sommerfeld_coefficient_mJ_per_K2_per_mol_of_atoms": 0.59, "density_g_per_cm3": 5.8, "volume_Å3_per_atom": 31.34, "magnetic_order": "antiferromagnetic", "kind_of_order_is_decided_in_this_method": true, "net_moment_μB_per_formula_unit": 0.0, "formation_energy_with_spin_orbit_eV_per_atom": -1.295, "band_gap_with_spin_orbit_eV": 0.0, "states_at_fermi_level_with_spin_orbit_per_eV_per_atom": 0.32, "dimensions_of_bonding": 3, "is_polar": false, "nearest_neighbours_Å": {"Y–Te": 3.09, "Pa–Te": 3.13, "Na–Te": 3.17}, "neighbours": {"Na1": "6 Te (4 at 3.17 and 2 at 3.19 Å) [NaTe₆ octahedron, angles 86 to 94°]", "Na2": "6 Te at 3.22 Å [NaTe₆ octahedron, angles 85 to 95°]", "Y": "6 Te at 3.09 Å [YTe₆ octahedron]", "Pa": "6 Te (2 at 3.13 and 4 at 3.14 Å) [PaTe₆ octahedron]", "Te1": "2 Y at 3.09 Å, 1 Pa at 3.13 Å and 3 Na (1 at 3.19 and 2 at 3.22 Å)", "Te2": "1 Y at 3.09 Å, 2 Pa at 3.14 Å and 3 Na (2 at 3.17 and 1 at 3.22 Å)"}, "lowest_mixture_of_other_formulas": [{"formula": "NaYTe2", "space_group": "R-3m", "share_of_atoms": 0.5, "formation_energy_eV_per_atom": -1.577, "structure_is_by_analogy": true}, {"formula": "Na2PaTe3", "space_group": "C2/m", "share_of_atoms": 0.375, "formation_energy_eV_per_atom": -1.164, "structure_is_from": "Alexandria"}, {"formula": "Pa7Te12", "space_group": "P-6", "share_of_atoms": 0.092, "formation_energy_eV_per_atom": -1.039, "structure_is_by_analogy": true}, {"formula": "Pa7Te", "space_group": "Fm-3m", "share_of_atoms": 0.033, "formation_energy_eV_per_atom": -0.245, "structure_is_from": "Alexandria"}], "energy_above_that_mixture_meV_per_atom": 23}, "structure": {"cell": {"a": 7.674, "b": 4.342, "c": 7.917, "beta": 108.14}, "sites": [["Na", "1a", 0, 0, 0], ["Na", "1e", 0.5, 0.5, 0], ["Y", "1f", 0, 0.5, 0.5], ["Pa", "1g", 0.5, 0, 0.5], ["Te", "2m", 0.2425, 0, 0.7384], ["Te", "2n", 0.2475, 0.5, 0.2572]], "relaxed_in": "r²SCAN+rVV10", "before_relaxation": {"source": "a calculated one from the Alexandria database", "space_group": "P2/m", "cell": {"a": 7.631, "b": 4.353, "c": 8.09, "beta": 107.94}, "sites": [["Na", "1a", 0, 0, 0], ["Na", "1e", 0.5, 0.5, 0], ["Y", "1f", 0, 0.5, 0.5], ["Pa", "1g", 0.5, 0, 0.5], ["Te", "2m", 0.2443, 0, 0.7351], ["Te", "2n", 0.2515, 0.5, 0.2619]]}}, "notes_on_the_results": {"notes": ["Through its 6 Te, Na1 shares edges with 6 Na, 4 Y and 2 Pa, and corners with 6 Pa. Through its 6 Te, Na2 shares edges with 6 Na, 2 Y and 4 Pa, and corners with 6 Y. Through its 6 Te, Y shares edges with 6 Na, 2 Y and 4 Pa, and corners with 6 Na. Through its 6 Te, Pa shares edges with 6 Na, 4 Y and 2 Pa, and corners with 6 Na.", "The moments on protactinium are the spins alone, without the orbital moment, which opposes the spin and is usually as large or larger. The real moments on protactinium, and their order, may be quite different, and in many such metals they vanish.", "It has no gap, as the valence and conduction bands overlap, by at least 0.34 eV. DFT can miss strong correlation in the 5f bands of protactinium, so the real states at the Fermi level may be quite different.", "With spin–orbit coupling it has no gap, as the valence and conduction bands overlap by at least 0.36 eV. Without it there is none, as they overlap by at least 0.34 eV. The two overlaps come from different k-points, so a change in them needn't all be the coupling's."]}, "run_times": {"relaxation_and_ground_state": ["The learned potential PET-MAD, first guess at the structure, which DFT may not use (8 atoms): 17 s on 4 vCPUs (AMD EPYC).", "r²SCAN+rVV10 single point (8 atoms, 36 k-points, spin-polarised): 9 s on 4 vCPUs (AMD EPYC).", "r²SCAN+rVV10 single point, 19 runs: from 7 s (8 atoms, 200 k-points, spin-polarised, light settings) to 88 s (16 atoms, 120 k-points, spin-polarised, light settings) on 16 vCPUs, summing to 9.2 min.", "r²SCAN+rVV10 relaxation (8 atoms, 144 k-points, spin-polarised, 5 steps): 16 s on 16 vCPUs (AMD EPYC).", "r²SCAN+rVV10 single point with band energies, 3 runs (16 atoms, 210 k-points, spin-polarised): from 49 s (bands at 22 k-points) to 77 s (bands at 162 k-points) on 16 vCPUs (Intel Xeon), summing to 3.0 min.", "r²SCAN+rVV10 single point with density of states (16 atoms, 40 k-points, 320-point k-mesh for the density of states, spin-polarised): 40 s on 16 vCPUs (Intel Xeon).", "r²SCAN+rVV10+SOC single point with density of states (16 atoms, 40 k-points, 320-point k-mesh for the density of states): 88 s on 16 vCPUs (AMD EPYC).", "r²SCAN+rVV10+SOC single point with band energies (16 atoms, 40 k-points, bands at 14 k-points): 1.8 min on 16 vCPUs (Intel Xeon).", "Together these used 4.4 vCPU-hours."]}}